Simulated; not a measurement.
{"formula": "Sc4Ru3Rh", "space_group": "I4/mmm", "property": "relaxed structure and formation energy", "method": {"name": "r²SCAN", "program": "dft", "known_error": "On alloys and other crystals with few anions or none in our tests, it missed measured formation enthalpies by 0.05 eV per atom and volumes by 1.5% on average. Its competing phases and elements may have used any of our builds. Put on one zero, their energies agreed within 0.13 meV per atom in nine of ten, but about one magnetic run in fifty ended in another state."}, "notes": ["A learned potential took the relaxation's first steps, and DFT finished it. No distortion of lower symmetry was looked for, except any that an order of spins or orbitals brings, so the crystal may be unstable against one.", "The hull is built from a list of measured and predicted phases of these elements, in the same method. Most of those were relaxed by a learned potential and then loosely by DFT, which in a few left the potential's cell as it was.", "In our tests the cohesive energies of 22 transition metals missed by 0.4 eV per atom on average, and a compound carries its elements' errors in proportion.", "The states at the Fermi level are averaged over about 0.1 eV.", "A label such as Ru1 counts that element's sites, in the structure's order.", "The formation energy is relative to hcp Sc (ferromagnetic in r²SCAN, unlike the real metal; the moments lower that metal by about 40 meV per Sc atom), hcp Ru and fcc Rh.", "Our list of phases has no other structure of this formula, so none was compared."], "values": {"formation_energy_eV_per_atom": -0.711, "energy_above_hull_meV_per_atom": 0, "cohesive_energy_eV_per_atom": 5.77, "band_gap_eV": 0.0, "states_at_fermi_level_per_eV_per_atom": 0.54, "unenhanced_sommerfeld_coefficient_mJ_per_K2_per_mol_of_atoms": 1.27, "density_g_per_cm3": 7.45, "volume_Å3_per_atom": 16.32, "magnetic_order": "none", "dimensions_of_bonding": 3, "is_polar": false, "nearest_neighbours_Å": {"Sc–Ru": 2.76, "Sc–Rh": 2.78}, "neighbours": {"Sc": "6 Ru (4 at 2.76 and 2 at 2.78 Å), 2 Rh at 2.78 Å and 6 Sc (1 at 3.16, 4 at 3.19 and 1 at 3.23 Å)", "Ru1": "8 Sc at 2.78 Å, 2 Ru at 3.19 Å and 4 Rh at 3.19 Å", "Ru2": "8 Sc at 2.76 Å, 5 Ru at 3.19 Å and 1 Rh at 3.20 Å", "Rh": "8 Sc at 2.78 Å and 6 Ru (4 at 3.19 and 2 at 3.20 Å)"}, "lowest_mixture_of_other_formulas": [{"formula": "Sc3Ru2Rh", "space_group": "P-3m1", "share_of_atoms": 0.5, "formation_energy_eV_per_atom": -0.759, "structure_is_by_analogy": true}, {"formula": "Sc6Ru5Rh", "space_group": "Immm", "share_of_atoms": 0.5, "formation_energy_eV_per_atom": -0.662, "structure_is_from": "Alexandria"}], "energy_above_that_mixture_meV_per_atom": 0}, "structure": {"cell": {"a": 4.518, "c": 12.788}, "sites": [["Sc", "8g", 0, 0.5, 0.1264], ["Ru", "2a", 0, 0, 0], ["Ru", "4e", 0, 0, 0.2498], ["Rh", "2b", 0, 0, 0.5]], "relaxed_in": "r²SCAN", "before_relaxation": {"source": "a calculated one from the Alexandria database", "space_group": "I4/mmm", "cell": {"a": 4.551, "c": 12.821}, "sites": [["Sc", "8g", 0, 0.5, 0.1261], ["Ru", "2a", 0, 0, 0], ["Ru", "4e", 0, 0, 0.2493], ["Rh", "2b", 0, 0, 0.5]]}}, "notes_on_the_results": {"notes": ["The relaxed crystal is itself among the listed phases, one from Alexandria.", "No lower state came from starting with parallel or opposed spins."]}, "run_times": {"relaxation_and_ground_state": ["The learned potential PET-MAD, first guess at the structure, which DFT may not use (8 atoms): 15 s on 4 vCPUs (AMD EPYC).", "r²SCAN single point, 11 runs: from 6 s (8 atoms, 256 k-points, light settings) to 30 s (16 atoms, 128 k-points, spin-polarised, light settings) on 4 vCPUs (AMD EPYC), summing to 2.3 min.", "r²SCAN single point (16 atoms, 128 k-points, spin-polarised, light settings): 13 s on 16 vCPUs (AMD EPYC).", "r²SCAN relaxation (8 atoms, 256 k-points, 4 steps): 11 s on 4 vCPUs (AMD EPYC).", "r²SCAN relaxation (8 atoms, 800 k-points, 4 steps): 12 s on 16 vCPUs (AMD EPYC).", "r²SCAN single point with band energies (8 atoms, 400 k-points, bands at 174 k-points): 19 s on 4 vCPUs (AMD EPYC).", "Together these used 19 vCPU-minutes."]}}